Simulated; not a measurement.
{"formula": "CrSiSe2F", "space_group": "P4/mmm", "property": "magnetocrystalline anisotropy and orbital moments", "method": {"name": "r²SCAN with spin–orbit coupling, in the projected form, by second variation, summed by tetrahedra", "program": "dft", "known_error": "On 20 ferromagnetic metals in our tests, given their measured structures and orders, it had the measured easy direction for 16 and the anisotropy constant within a factor of two for 10, but another order can reverse its sign. r²SCAN has no unique form for spins that can tilt. On 60 random magnets with small cells, in the DFT code but with smearing, older PAW data and coarser k-meshes, the spin–orbit part in its multicollinear form, which we trust less, differed from the projected form's by a median of 21%, and had the other sign for 6. In the projected form, second variation came within 10% of self-consistent runs for 56 of the 58 of those that had both."}, "notes": ["These values belong to the calculated collinear order, which may well not be the real one, and another order would have others.", "The anisotropy is for 0 K, and includes the dipolar energy. We haven't tested the orbital moments against measurements.", "The remaining notes are on the crystal's structure and ground state.", "Without a U, r²SCAN can turn an insulating sulfide or selenide with moments into a metal, as r²SCAN did GaV₄S₈ in our tests, though most such metals had no gap in HSE06 either.", "r²SCAN can give a metal moments that are too large, or that the real one lacks, and can choose the wrong order."], "caution": "Some of these results are doubtful; see the notes after them.", "structure": {"cell": {"a": 4.885, "c": 3.685}, "sites": [["Cr", "1a", 0, 0, 0], ["Si", "1d", 0.5, 0.5, 0.5], ["Se", "2e", 0, 0.5, 0.5], ["F", "1c", 0.5, 0.5, 0]], "relaxed_in": "r²SCAN", "starting_structure": "a calculated one from the Alexandria database"}, "values": {"anisotropy_constant_MJ_per_m3": -0.061, "anisotropy_energy_meV_per_magnetic_atom": -0.034, "easy_plane_at_right_angles_to": "c", "direction_is_clear_of_the_k_point_error": true, "orbital_moments_μB": {"spins along c": {"Cr": -0.022}, "spins along a": {"Cr": -0.017}}}, "ground_state": {"method": "r²SCAN", "program": "dft", "energy_above_hull_meV_per_atom": 692, "magnetic_order": "antiferromagnetic", "kind_of_order_is_decided_in_this_method": false}, "notes_on_the_results": {"notes": ["In the calculated order, spins are opposed in all of the Cr–Cr pairs at 3.69 Å and in all at 4.88 Å. The real crystal's pattern can be another.", "Spin–orbit coupling is added to the collinear state by second variation. In r²SCAN the spin moments within atomic spheres are Cr ±4.11 μB.", "The spins lie in the plane at right angles to c. Along c they cost 0.0335 meV per magnetic atom more, so K = −0.061 MJ/m³, to within about 0.013 from the k-points and how they are summed.", "In meV per magnetic atom, the energy along a less that along c is made of +0.0029 from spin–orbit coupling in second variation with smearing, −0.0008 from removing the smearing and −0.0357 from the dipolar fields between the atoms (without a sample's shape). Half the change in each element's spin–orbit energy is Cr −0.0215, Si +0.0004, Se +0.0183, F +0.0001. That splits what two elements cause together equally between them, and would add up to the first part if second order were exact. Here the shares add up to −0.0027, which is far from it, so they are at best a rough guide to which element causes the anisotropy.", "Orbital moments are means over a site's atoms, projected on orthogonalised (Löwdin) atomic orbitals, in second variation, and positive where parallel to the atom's spin.", "The elements' parts nearly cancel, so second variation may be far off a self-consistent result.", "The dipolar part is summed over the spin density of the run without spin–orbit coupling. It leaves out each atom's field on itself, taking an atom to be all the points that lie nearest to it. With touching spheres as the atoms, it would be −0.0361 meV per magnetic atom, in place of −0.0357.", "In its projected form, r²SCAN sees the spin density only along the direction that is being tested, so a tilt of the spins away from that direction has no exchange field.", "By the DFT code's own check, second variation's spin–orbit part may be off even in sign, through terms of higher order in the coupling or too coarse a k-mesh.", "The finest k-mesh has 1,728 points. The directions' energies are summed on it by tetrahedra, which have no smearing but converge more slowly with the k-mesh. The density, the spin and orbital moments and the elements' shares have a Gaussian smearing of 0.1 eV. The PAW data and the cutoff, of 627 eV, are the defaults of the DFT code.", "The remaining notes are on the crystal's structure and ground state.", "The magnetic order is undecided, since the lowest states are too close to rank with confidence."]}, "run_times": {"this_property": ["r²SCAN single point (10 atoms, 6×6×6 k-mesh, spin-polarised): 26 s on 4 vCPUs (Intel Xeon).", "NumPy and SciPy, dipolar sum over the spin density: 9 s on 4 vCPUs (Intel Xeon).", "r²SCAN single point with force-theorem magnetic anisotropy, continued from the converged state (10 atoms, 6×6×6 k-mesh, 12×12×12 k-mesh for the non-self-consistent bands, spin-polarised): 8.1 min on 4 vCPUs (Intel Xeon).", "Together these used 35 vCPU-minutes."]}}